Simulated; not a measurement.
{"formula": "Cs2CdPH", "space_group": "P2_1/m", "property": "effective masses", "method": {"name": "r²SCAN+rVV10 without spin–orbit coupling or phonons, as the bare bands' conductivity masses, averaged over each edge's carriers at 300 K", "program": "The DFT code and BoltzTraP2 26.3.1", "known_error": "We have no test on bands as narrow as its holes', whose masses depend strongly on the functional, and whose real carriers often hop as small polarons, while in our tests the electrons' masses of 12 semiconductors were 8% off HSE06's."}, "notes": ["A carrier's mass is the harmonic mean over directions.", "The distance to the next band is the least at one k-point, among the states within 0.1 eV of the edge.", "Coordinates of k are in the reciprocal axes of the conventional cell.", "The remaining notes are on the crystal's structure and ground state.", "The gap in r²SCAN+rVV10 is typically 20 to 30% too narrow, by our tests."], "caution": "Some of these results are doubtful; see the notes after them.", "values": {"electron_mass_mₑ": 0.63, "electron_masses_by_direction_mₑ": {"along b": 0.47, "at 18° from the normal to the ab plane": 0.62, "at 18° from a": 1.0}, "electron_density_of_states_mass_mₑ": 1.4, "effective_density_of_conduction_states_at_300_K_per_cm3": 4.2e+19, "conduction_bottom_at": "near k = (0.5, 0.46, −0.5)", "distance_to_the_next_conduction_band_eV": 0.0, "hole_mass_mₑ": 3.4, "hole_masses_by_direction_mₑ": {"along b": 1.4, "at 6° from c": 12, "at 6° from the normal to the bc plane": 13}, "hole_density_of_states_mass_mₑ": 8.7, "effective_density_of_valence_states_at_300_K_per_cm3": 6.4e+20, "valence_top_at": "near k = (0.43, 0.42, 0.17)", "distance_to_the_next_valence_band_eV": 0.0}, "structure": {"cell": {"a": 7.664, "b": 4.372, "c": 10.094, "beta": 109.47}, "sites": [["Cs", "2e", 0.1685, 0.25, 0.4034], ["Cs", "2e", 0.2168, 0.25, 0.9465], ["Cd", "2e", 0.5347, 0.25, 0.7448], ["P", "2e", 0.6374, 0.25, 0.289], ["H", "2e", 0.7953, 0.25, 0.8182]], "relaxed_in": "r²SCAN+rVV10", "starting_structure": "a calculated one from the Alexandria database"}, "ground_state": {"method": "r²SCAN+rVV10", "program": "dft", "energy_above_hull_meV_per_atom": 32, "magnetic_order": "none"}, "notes_on_the_results": {"notes": ["HSE06 puts the conduction bottom near k = (0.26, 0, −0.25), so the electrons' masses may differ from these.", "A check of the slopes at some points suggests that the interpolation makes the holes about 8% too heavy."]}, "run_times": {"this_property": ["r²SCAN+rVV10 single point with band energies, 6 runs (10 atoms, 36 k-points): from 9 s (bands at 50 k-points) to 22 s (bands at 320 k-points) on 16 vCPUs (Intel Xeon), summing to 89 s.", "r²SCAN+rVV10 single point with band energies (10 atoms, 36 k-points, bands at 2 k-points): 12 s on 4 vCPUs (Intel Xeon).", "BoltzTraP2, band interpolation and Boltzmann transport (10 atoms, 9 bands, 761 irreducible k-points): 32 s on 4 vCPUs (AMD EPYC).", "Together these used 27 vCPU-minutes."]}}